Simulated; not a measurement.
{"formula": "Hg3SnSe2F6", "space_group": "C2/m", "property": "Bader charges", "method": {"name": "r²SCAN, with Bader's analysis of the density", "program": "our DFT code", "known_error": "In our tests on over 100 crystals, our DFT code's and VASP's mean charges of an element differed by 0.01 e in the median, and by about 0.3 e at most, in perchlorates, where our DFT code's match a calculation with all the electrons."}, "notes": ["A Bader charge is not an oxidation state: in a salt it's usually smaller, and in an alloy it also counts how the atoms share the space.", "Our own script averages the atoms' charges, and gives any maximum of the density on a bond between two like atoms of a non-metal or metalloid to those atoms.", "The values leave out spin–orbit coupling.", "The remaining notes are on the crystal's structure and ground state.", "The gap of a halide in r²SCAN is typically 25 to 35% too narrow, by our tests."], "values": {"mean_charges_e": {"Hg": 0.68, "Sn": 2.82, "Se": -0.13, "F": -0.76}, "mean_basin_volumes_Å3": {"Hg": 24.7, "Sn": 9.3, "Se": 27.2, "F": 15.2}}, "structure": {"cell": {"a": 13.493, "b": 7.094, "c": 4.939, "beta": 103.73}, "sites": [["Hg", "2a", 0, 0, 0], ["Hg", "4f", 0.25, 0.25, 0.5], ["Sn", "2d", 0, 0.5, 0.5], ["Se", "4i", 0.1914, 0, 0.1389], ["F", "4i", 0.3982, 0, 0.7294], ["F", "8j", 0.0797, 0.2956, 0.7244]], "relaxed_in": "r²SCAN", "starting_structure": "a calculated one from the Alexandria database"}, "ground_state": {"method": "r²SCAN", "program": "our DFT code", "energy_above_hull_meV_per_atom": 0, "magnetic_order": "none"}, "run_times": {"this_property": ["Our DFT code, r²SCAN single point with Bader charges (12 atoms, 192 k-points): 44 s on 4 vCPUs (Intel Xeon)."]}}